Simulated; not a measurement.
{"material": "amorphous SiO₂/largely crystalline HfO₂ with an oxide layer of 50% Mo and 50% Ta", "family": "dipole layers between amorphous silica and largely crystalline hafnia", "design": {"dopant": "Mo", "codopant": "Ta", "share": 50}, "added_cations_1e14_per_cm2": {"Mo": 3.63, "Ta": 3.63}, "method": "Learned potentials made this structure. NEP89 quenched the two films, and PET-MAD relaxed them, and then, with every mass set to 25 u, melted the middle of the stack at 5000 K, held it at 3200 K for 4.5 ps, cooled it to 1400 K in 9 ps and then to 100 K, and relaxed it. r²SCAN at 500 eV (PAW, Γ point, dipole correction) then relaxed it for up to 12 steps, towards 0.12 eV/Å. Atoms tagged 0 stayed where the potentials put them, and those tagged 2 moved as one body. The undoped stacks' and crystalline oxides' values were calculated beforehand in the DFT code, with the same PAW files. A threshold shift is the vacuum step of a blank, which is the same stack with a layer of HfO₂, less this stack's.", "check_against_measurements": "This method missed its check: for six elements, differences between mean shifts were 0.32 V off, where 0.25 was allowed and predicting no change gives 0.44. That supports a large change's direction, and not its size. The other quantities are unchecked. No measured shift was compared for Mo.", "limits": "There is no silicon channel, gate metal or fixed charge, and the layer was put at the interface by hand. The potentials have no explicit long-range electrostatics. PET-MAD's energies favour large dipoles more than r²SCAN's do, so it probably exaggerates differences between layers. The slab's free faces can set its gap. The melt's height is fixed by an assumed volume for each oxide, which the added thickness mostly repeats.", "note": "This is one small glass. Its step scatters from glass to glass by 0.6 to 1.2 V, depending on the layer, so only the mean of many is a prediction. A state's shares are as the DFT code divides it among the atoms, and another division would give other shares.", "zero_of_the_shifts": "The blank only adds HfO₂ to HfO₂, which should shift nothing, yet its vacuum step lies 0.26 ± 0.05 V from that of the stack with no layer, for an unknown cause. So the zero of these shifts is unsure by about that much, and those from the blank were mostly more negative than the measured ones.", "threshold_shift_of_all_cells_V": {"mean": -0.344, "standard_error": 0.074, "cells": 125, "mean_from_the_stack_with_no_layer": -0.078}, "r2SCAN": {"vacuum_step_hafnia_less_silica_eV": -1.024, "slab_gap_eV": 2.303, "highest_filled_state_shares": {"O": 0.95, "Si": 0.02, "Hf": 0.01, "Ta": 0.0, "Mo": 0.02}, "lowest_empty_state_shares": {"O": 0.39, "Si": 0.01, "Hf": 0.01, "Ta": 0.1, "Mo": 0.5}, "threshold_shift_V": 0.017, "largest_force_left_eV_per_angstrom": 0.113, "dopants": {"Mo": {"effective_coordination_number": 4.04, "oxygen_bond_angstrom": 1.787, "share_of_its_oxygens_on_Si": 0.28, "share_of_its_oxygens_on_Hf": 0.22}, "Ta": {"effective_coordination_number": 4.93, "oxygen_bond_angstrom": 1.942, "share_of_its_oxygens_on_Si": 0.09, "share_of_its_oxygens_on_Hf": 0.68}}, "Si_O_Si_bridges": 43, "oxygens_on_one_Si": 10, "O_O_bonds": 0}, "structure_from_the_learned_potentials": {"cell_angstrom": [10.5, 10.5, 30.0], "elements": "O Si O Si O O O O O O Si O Si O O O O Si O Si O O O Si O O Si O O O O Si Si Si O O Si O Si O O O O O O O Si Si Si O Si O Si Si O Si O O O O Si O Si Si O O O O O O Si O O Hf O O Hf Hf Hf Hf O Hf O O Hf O Hf Hf Hf Hf O Hf O O O Hf O O Hf Hf O O O O O O O O O O O Hf Hf O O O O O Hf O Hf Hf O Hf Hf O O O Hf O O O O O O O Hf O O O O O O O O Ta Ta Mo O O O Mo O O O O O O O Mo O O O Ta O O O Mo O O O O Ta O", "tags": "011100111010010010100100011001100000111000110001110100000111101111111011211212222112122221111221122112222122121211212221211211122221121111121211111111111111111111111111111111", "positions_angstrom": [[3.092, 1.121, 7.451], [0.897, 8.098, 11.527], [5.4, 6.07, 9.509], [6.124, 9.843, 10.593], [2.183, 6.984, 5.66], [3.866, 6.94, 7.701], [1.647, 2.094, 9.548], [0.148, 7.087, 10.446], [2.836, 0.53, 11.419], [9.058, 6.115, 8.369], [3.021, 9.754, 10.432], [5.565, 9.463, 7.293], [1.804, 0.98, 8.417], [0.874, 7.437, 12.98], [3.583, 2.873, 5.637], [0.832, 9.074, 6.299], [8.692, 0.63, 12.406], [8.568, 6.41, 6.859], [2.082, 10.045, 9.143], [7.041, 9.083, 7.855], [3.903, 4.361, 7.934], [2.428, 8.385, 11.054], [1.005, 6.893, 7.972], [4.42, 4.039, 6.42], [9.868, 6.897, 5.97], [7.145, 6.035, 11.774], [7.824, 1.702, 11.497], [9.535, 0.22, 5.291], [8.294, 2.97, 7.92], [10.156, 5.293, 13.456], [4.594, 9.669, 10.113], [8.001, 0.454, 5.823], [0.483, 0.132, 6.025], [3.167, 1.306, 5.846], [6.786, 10.088, 5.085], [8.024, 4.979, 6.236], [3.265, 4.663, 11.388], [7.268, 4.339, 9.897], [1.173, 5.9, 13.464], [7.524, 7.674, 7.101], [7.779, 2.079, 5.645], [0.487, 0.898, 7.472], [7.027, 9.069, 9.472], [9.228, 5.532, 16.887], [7.997, 10.326, 7.352], [5.934, 3.531, 6.627], [3.774, 6.914, 6.056], [8.68, 3.666, 9.399], [1.979, 1.878, 11.128], [0.583, 1.678, 11.92], [7.532, 3.424, 6.569], [4.899, 4.68, 11.541], [3.947, 5.738, 8.807], [5.308, 9.598, 5.696], [4.627, 8.132, 5.345], [0.841, 7.464, 6.448], [4.285, 0.281, 5.279], [8.811, 2.419, 10.455], [6.632, 0.902, 10.743], [0.166, 9.549, 11.756], [10.318, 0.407, 12.562], [4.343, 5.45, 5.592], [10.484, 6.133, 9.123], [6.2, 5.288, 10.704], [10.155, 4.51, 9.583], [2.856, 8.497, 14.904], [2.9, 3.104, 11.52], [2.881, 5.443, 9.981], [7.272, 3.008, 15.758], [1.712, 0.873, 5.214], [10.042, 6.89, 17.291], [6.203, 0.684, 14.23], [3.701, 3.123, 22.908], [6.513, 8.38, 19.498], [5.963, 8.18, 14.768], [8.902, 8.369, 24.862], [8.97, 3.106, 20.636], [10.198, 3.118, 24.491], [2.287, 8.37, 23.39], [4.95, 3.118, 24.492], [6.422, 10.118, 23.1], [6.344, 4.96, 19.596], [2.609, 10.095, 19.36], [8.951, 6.618, 22.905], [1.62, 8.432, 19.46], [8.901, 1.371, 24.862], [10.198, 6.618, 24.49], [10.2, 10.117, 24.491], [7.535, 1.368, 23.387], [6.179, 6.725, 16.341], [5.465, 10.135, 19.159], [3.704, 3.098, 20.863], [10.159, 1.256, 20.435], [8.95, 10.117, 22.905], [3.652, 8.371, 24.866], [5.824, 1.546, 18.612], [8.218, 9.851, 19.207], [3.652, 4.875, 24.866], [2.286, 4.872, 23.391], [3.98, 6.686, 20.846], [5.291, 6.661, 19.208], [0.842, 4.869, 24.913], [3.652, 1.372, 24.865], [8.902, 4.87, 24.863], [1.173, 6.62, 23.102], [10.006, 0.35, 17.056], [8.952, 3.119, 22.904], [6.095, 8.368, 24.91], [2.7, 1.377, 21.392], [6.424, 3.118, 23.102], [1.223, 3.001, 14.282], [4.95, 10.118, 24.492], [8.362, 6.193, 13.322], [5.058, 8.432, 20.983], [6.094, 1.368, 24.913], [4.238, 6.477, 16.302], [1.173, 3.119, 23.103], [1.173, 10.12, 23.102], [7.536, 4.868, 23.387], [8.18, 9.852, 15.36], [2.285, 1.37, 23.391], [9.259, 6.822, 20.764], [0.587, 7.12, 16.142], [7.535, 8.369, 23.387], [3.965, 10.276, 20.752], [7.837, 8.435, 21.276], [2.336, 8.168, 17.547], [3.701, 10.12, 22.907], [4.949, 6.618, 24.491], [6.422, 6.618, 23.1], [3.702, 6.621, 22.906], [7.654, 4.594, 21.19], [1.865, 1.886, 16.617], [0.844, 8.369, 24.914], [10.325, 8.669, 20.555], [2.394, 4.751, 21.227], [1.256, 4.9, 19.488], [10.21, 4.94, 20.85], [4.976, 4.876, 21.092], [0.844, 1.368, 24.915], [4.643, 3.601, 18.905], [6.094, 4.867, 24.913], [2.553, 8.35, 21.28], [7.826, 1.323, 21.263], [0.142, 0.512, 14.187], [3.083, 3.046, 17.724], [8.442, 3.894, 17.312], [8.52, 9.999, 17.115], [4.509, 1.831, 17.17], [2.168, 2.921, 19.358], [8.434, 8.143, 13.382], [0.559, 1.938, 15.379], [7.286, 5.852, 14.87], [6.818, 5.019, 17.486], [7.798, 6.565, 19.52], [6.682, 8.278, 17.442], [9.779, 3.693, 18.705], [9.214, 8.257, 17.421], [7.219, 2.763, 12.637], [6.382, 2.455, 14.31], [2.47, 6.545, 19.534], [7.323, 0.84, 17.393], [7.415, 3.071, 18.992], [7.009, 9.284, 13.846], [6.275, 9.251, 12.082], [2.078, 5.824, 14.793], [5.058, 1.614, 20.53], [2.568, 7.254, 15.989], [9.707, 2.882, 16.064], [2.238, 5.354, 12.379], [4.87, 3.175, 14.32], [0.079, 6.64, 18.847], [9.08, 10.324, 20.821], [2.248, 4.675, 17.494]]}, "structure_after_r2SCAN": {"cell_angstrom": [10.5, 10.5, 30.0], "elements": "O Si O Si O O O O O O Si O Si O O O O Si O Si O O O Si O O Si O O O O Si Si Si O O Si O Si O O O O O O O Si Si Si O Si O Si Si O Si O O O O Si O Si Si O O O O O O Si O O Hf O O Hf Hf Hf Hf O Hf O O Hf O Hf Hf Hf Hf O Hf O O O Hf O O Hf Hf O O O O O O O O O O O Hf Hf O O O O O Hf O Hf Hf O Hf Hf O O O Hf O O O O O O O Hf O O O O O O O O Ta Ta Mo O O O Mo O O O O O O O Mo O O O Ta O O O Mo O O O O Ta O", "tags": "011100111010010010100100011001100000111000110001110100000111101111111011211212222112122221111221122112222122121211212221211211122221121111121211111111111111111111111111111111", "positions_angstrom": [[3.092, 1.121, 7.451], [0.931, 8.002, 11.525], [5.402, 6.056, 9.504], [6.119, 9.772, 10.58], [2.183, 6.984, 5.66], [3.866, 6.94, 7.701], [1.624, 2.055, 9.573], [0.156, 7.015, 10.45], [2.839, 0.442, 11.41], [9.058, 6.115, 8.369], [3.021, 9.689, 10.394], [5.565, 9.463, 7.293], [1.804, 0.98, 8.417], [0.936, 7.328, 12.972], [3.583, 2.873, 5.637], [0.832, 9.074, 6.299], [8.716, 0.53, 12.35], [8.568, 6.41, 6.859], [2.088, 10.027, 9.114], [7.041, 9.083, 7.855], [3.903, 4.361, 7.934], [2.444, 8.308, 11.005], [1.005, 6.893, 7.972], [4.42, 4.039, 6.42], [9.868, 6.897, 5.97], [7.144, 5.954, 11.757], [7.842, 1.614, 11.472], [9.535, 0.22, 5.291], [8.294, 2.97, 7.92], [10.19, 5.165, 13.424], [4.596, 9.617, 10.075], [8.001, 0.454, 5.823], [0.483, 0.132, 6.025], [3.167, 1.306, 5.846], [6.786, 10.088, 5.085], [8.024, 4.979, 6.236], [3.277, 4.572, 11.347], [7.261, 4.293, 9.868], [1.199, 5.773, 13.434], [7.524, 7.674, 7.101], [7.779, 2.079, 5.645], [0.487, 0.898, 7.472], [7.042, 9.027, 9.462], [9.236, 5.337, 16.814], [7.997, 10.326, 7.352], [5.934, 3.531, 6.627], [3.774, 6.914, 6.056], [8.683, 3.633, 9.395], [1.991, 1.796, 11.14], [0.602, 1.582, 11.941], [7.532, 3.424, 6.569], [4.908, 4.599, 11.492], [3.947, 5.738, 8.807], [5.308, 9.598, 5.696], [4.627, 8.132, 5.345], [0.841, 7.464, 6.448], [4.285, 0.281, 5.279], [8.811, 2.377, 10.442], [6.633, 0.826, 10.735], [0.19, 9.444, 11.743], [10.331, 0.293, 12.544], [4.343, 5.45, 5.592], [10.488, 6.104, 9.108], [6.199, 5.237, 10.675], [10.154, 4.478, 9.552], [2.904, 8.306, 14.851], [2.949, 3.006, 11.496], [2.882, 5.397, 9.965], [7.235, 2.817, 15.708], [1.712, 0.873, 5.214], [10.08, 6.68, 17.206], [6.219, 0.51, 14.155], [3.744, 2.891, 22.827], [6.538, 8.163, 19.435], [5.947, 7.98, 14.711], [8.944, 8.138, 24.782], [9.0, 2.881, 20.558], [10.241, 2.886, 24.41], [2.33, 8.139, 23.309], [4.993, 2.887, 24.412], [6.465, 9.887, 23.02], [6.368, 4.74, 19.533], [2.66, 9.856, 19.284], [8.993, 6.386, 22.824], [1.639, 8.217, 19.389], [8.944, 1.14, 24.782], [10.241, 6.386, 24.41], [10.242, 9.886, 24.411], [7.578, 1.137, 23.306], [6.202, 6.522, 16.28], [5.514, 9.92, 19.101], [3.732, 2.868, 20.786], [10.19, 1.038, 20.36], [8.993, 9.886, 22.825], [3.695, 8.14, 24.785], [5.849, 1.332, 18.527], [8.27, 9.623, 19.12], [3.695, 4.644, 24.786], [2.329, 4.64, 23.31], [4.001, 6.458, 20.765], [5.326, 6.449, 19.152], [0.885, 4.637, 24.832], [3.695, 1.14, 24.784], [8.945, 4.639, 24.783], [1.216, 6.389, 23.021], [10.03, 0.145, 16.953], [8.995, 2.887, 22.824], [6.138, 8.136, 24.83], [2.736, 1.151, 21.306], [6.466, 2.886, 23.021], [1.233, 2.8, 14.307], [4.992, 9.886, 24.411], [8.386, 6.041, 13.286], [5.09, 8.206, 20.919], [6.137, 1.137, 24.833], [4.264, 6.303, 16.308], [1.216, 2.887, 23.023], [1.216, 9.889, 23.022], [7.579, 4.637, 23.306], [8.162, 9.655, 15.313], [2.328, 1.138, 23.31], [9.286, 6.59, 20.688], [0.605, 6.884, 16.031], [7.578, 8.138, 23.307], [4.007, 10.052, 20.675], [7.873, 8.221, 21.191], [2.288, 7.987, 17.459], [3.744, 9.888, 22.826], [4.992, 6.386, 24.41], [6.465, 6.387, 23.02], [3.744, 6.39, 22.826], [7.707, 4.378, 21.109], [1.859, 1.624, 16.62], [0.887, 8.137, 24.834], [10.354, 8.445, 20.482], [2.443, 4.542, 21.14], [1.289, 4.688, 19.406], [10.263, 4.73, 20.777], [5.016, 4.651, 21.023], [0.887, 1.136, 24.834], [4.666, 3.384, 18.826], [6.137, 4.636, 24.832], [2.581, 8.112, 21.199], [7.853, 1.092, 21.174], [0.129, 0.327, 14.168], [3.1, 2.823, 17.654], [8.454, 3.703, 17.257], [8.548, 9.788, 17.059], [4.522, 1.594, 17.1], [2.187, 2.713, 19.287], [8.444, 7.988, 13.35], [0.556, 1.724, 15.384], [7.302, 5.643, 14.804], [6.817, 4.81, 17.426], [7.837, 6.339, 19.445], [6.732, 8.066, 17.374], [9.797, 3.503, 18.642], [9.27, 8.058, 17.328], [7.225, 2.658, 12.612], [6.362, 2.285, 14.254], [2.504, 6.33, 19.43], [7.363, 0.639, 17.345], [7.439, 2.856, 18.924], [6.991, 9.097, 13.809], [6.264, 9.12, 12.039], [2.146, 5.637, 14.729], [5.091, 1.4, 20.448], [2.601, 7.065, 15.931], [9.674, 2.663, 16.03], [2.228, 5.232, 12.322], [4.829, 2.967, 14.268], [0.112, 6.421, 18.757], [9.117, 10.101, 20.749], [2.26, 4.441, 17.391]]}, "run_times": ["melt and quench of 2 cells with the learned potential PET-MAD, 64 runs (174 atoms): 3,138 to 5,772 s each on 4 vCPUs (AMD EPYC, Intel Xeon).", "r²SCAN relaxation, 128 runs (174 atoms): 139 to 947 s each on 16 vCPUs (AMD EPYC, Intel Xeon).", "HSE06 single point, 4 runs (174 atoms): 534 to 1,585 s each on 16 vCPUs (AMD EPYC, Intel Xeon)."]}